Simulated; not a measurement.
{"formula": "LaSbTe", "space_group": "P4/nmm", "property": "surface energy and work function", "of": {"face": "(1 0 0)", "termination": "LaSbTe, with LaSbTe at 2.20 Å beneath it as cut"}, "method": {"name": "r²SCAN+rVV10 on a slab", "program": "dft", "known_error": "In our r²SCAN tests, work functions were 0.2 eV too low on average and up to 0.7 (37 faces of 16 crystals), and five elements' mean surface energies within 21% of measurement; compounds' are untested."}, "notes": ["The surface stress is rough: in our test on one face of a metal, it went from 0.8 to 1.9 N/m with the mesh and the thickness.", "The cut breaks 9.4 La–Te (3.24 Å), 4.7 La–Sb (3.46 Å) and 4.7 Sb–Sb (3.11 Å) bonds per nm², for the two new faces together.", "The slab is bare and stoichiometric. A learned potential (PET-OMat) chose its cut and starting positions, from which r²SCAN+rVV10 relaxed it. A reconstruction may have been missed, and no other thickness was tried.", "The values leave out spin–orbit coupling."], "values": {"surface_energy_J_per_m2": 0.91, "work_function_eV": 4.26, "tensile_surface_stress_averaged_over_directions_N_per_m": 0.5, "outer_atoms_move_out_from_slab_middle_A": {"La": -0.24, "Sb": -0.05, "Te": 0.25}}, "structure": {"origin_choice": 2, "cell": {"a": 4.397, "c": 9.637}, "sites": [["La", "2c", 0.25, 0.25, 0.2773], ["Sb", "2a", 0.75, 0.25, 0], ["Te", "2c", 0.25, 0.25, 0.6274]], "relaxed_in": "r²SCAN+rVV10", "starting_structure": "a calculated one from the Materials Project", "slab": {"atoms": 24, "thickness_A": 17.6, "surface_cell": {"a": 4.4, "b": 9.64, "gamma": 90.0}}}, "ground_state": {"method": "r²SCAN+rVV10", "program": "dft", "energy_above_hull_meV_per_atom": 0, "magnetic_order": "none"}, "notes_on_the_results": {"notes": ["Another cut of this face gives 0.97 J/m²."]}, "run_times": {"this_property": ["The learned potential PET-OMat, first guess at the structure, which DFT may not use (6 atoms): 7 s on 4 vCPUs (AMD EPYC).", "The learned potential PET-OMat, screening and relaxations of candidate slabs, 3 runs (at most 112 atoms): from 33 s (1 face) to 86 s (12 faces) on 16 vCPUs (Intel Xeon), summing to 2.5 min.", "r²SCAN+rVV10 relaxation in a fixed cell, 4 runs (cell with vacuum): from 13 s (12 atoms, 81 k-points, 4 steps) to 4.7 min (48 atoms, 20 k-points, 6 steps) on 16 vCPUs (AMD EPYC), summing to 6.4 min.", "r²SCAN+rVV10 single point, 7 runs: from 13 s (12 atoms, 169 k-points, cell with vacuum) to 4.5 min (48 atoms, 42 k-points, cell with vacuum) on 16 vCPUs (AMD EPYC), summing to 7.1 min.", "r²SCAN+rVV10 single point (6 atoms, 1,183 k-points): 19 s on 4 vCPUs (Intel Xeon 6975P-C).", "r²SCAN+rVV10 single point with band energies (24 atoms, 78 k-points, bands at 21 k-points, cell with vacuum): 66 s on 16 vCPUs (AMD EPYC).", "Together these used 4.6 vCPU-hours.", "These runs were for 4 cuts of its faces together."]}}